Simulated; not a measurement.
{"property": "capture of carriers at a defect's level", "host": "wurtzite GaN", "formula": "GaN", "space_group": "P6_3mc", "defect": "Fe on a site of Ga next to an interstitial N", "symbol": "Fe_Ga–N_i", "level": "(0/-1)", "series": ["Capture at the levels of Fe_Ga–N_i in wurtzite GaN", "Capture at the (0/-1) level of Fe_Ga in wurtzite GaN, alone and with a neighbouring defect", "Capture at the (0/-1) level of N_i in wurtzite GaN, alone and with a neighbouring defect"], "method": "Every value is calculated by DFT, and not measured, in our plane-wave PAW DFT code. Each is under its method's name: the screened hybrid HSE06; DD-r²SCAN, which is r²SCAN with a share of 1/ε∞ = 0.184 of unscreened exact exchange; the middle-range hybrid HISS; or plain r²SCAN, whose gap is too narrow. The cell has 156 sites, on r²SCAN's lattice, with one mean-value k-point and smooth cutoffs centred on 480 eV (HSE06 and HISS) and 510 eV (DD-r²SCAN and r²SCAN). Each charge's start came from a search of many sites, shapes and spins in r²SCAN and HSE06, on an earlier build. HSE06 relaxed those starts. To find two states that a downhill path joins, one charge's structure is then given the other charge and relaxed. Each method relaxed both states at those spins, and followed each along the line through the minima, with closed shells kept unpolarised. Lower electronic states were searched for at both minima's structures, and not at the other points. The points take a looser SCF tolerance than the default, which moved a test's energy by under 0.2 meV. Where the carrier leaves its orbital on the defect, the difference of the two curves is extended as a straight line. Levels have Kumagai and Oba's correction (Phys. Rev. B 89, 195205), and count from that method's own band edges. The ions beyond the cell are added, as a second vibration that a point charge displaces, to the relaxation energies, Huang–Rhys factors, light, barriers and cross-sections. Cross-sections follow Alkauskas, Yan and Van de Walle (Phys. Rev. B 90, 075202), on each method's anharmonic curves. All take HSE06's electron–phonon coupling with the bands within 26 meV of the edge, uncorrected for the cell's charge, and a point charge's Sommerfeld factor at HSE06's harmonic mean mass. That analysis is by our own code. There is no spin–orbit coupling, dispersion term, vibrational entropy or narrowing of the gap by vibrations.", "lab_check": {"result": "This kind missed most of the marks that were set before it was compared with measurements. Only its levels passed. The figures are HSE06's, mostly for Si, Ge and GaN, and no gate oxide or silicon nitride was checked.", "levels": "Passed in HSE06 and DD-r²SCAN, and missed in the other two. 55 of 57 were found, and missed by 0.13 eV on average (10% of the gap), and by up to 0.67. DD-r²SCAN's missed by 0.13, HISS's by 0.18 and r²SCAN's by 0.28. Differences within a host missed by 0.14 eV, which is 90% of their mean size, though those over 0.2 eV had the right sign in 93% of pairs. The only three in oxides (Ga₂O₃ and ZnO) were all about 0.4 eV too shallow (34 to 71% of their depth). HSE06's gaps of GaN and AlN are 8% too narrow, and the other hybrids' 5 to 16% too wide. Oxides' gaps may be further off.", "relaxation_energies": "Missed. 20 were too large by 0.17 eV on average (53% of the measured mean), as an offset and not a factor, and the other hybrids' were larger still. In GaN about 0.07 eV of that comes from how the measured ones are defined. Changes within a host were good to 28%, and those over 0.1 eV had the right sign in 96% of pairs. Ten phonon energies were 37% too low, largely as they leave out the ions beyond the cell.", "light": "Missed. All 16 energies were too low, by 0.45 eV on average (17%; DD-r²SCAN's missed by 12% and HISS's by 11%) and by up to 1.3 in ZnO, though changes over 0.2 eV within a host all had the right sign. Ten widths in GaN were within 11% on average, but their order was unreliable.", "cross_sections": "Missed badly. 30 of 44 got a value. The 16 that release under three times their relaxation energy were off by a median factor of 10, and by up to 10⁵. The other 14 were off by a median factor of about 6,000, and by up to 10¹⁰ or more, nearly all too low, as were all 7 at attractive centres.", "barriers": "Missed. The cross-sections' own had a value for only 11, which missed by 0.02 eV on average, or as much as their size. Of the 16 classical barriers on the curves, 8 were under 0.1 eV, and the rest were 0.12 to 2.3 eV. So a high barrier or a small cross-section here doesn't show that the real capture is slow."}, "known_error": "A random sample, of 69 levels of 25 defects, was repeated in HSE06 in a cell about twice as large, at one k-point. In gaps over 2 eV the levels moved by 0.3% of the gap on average, the relaxation energies by 1.5% of their mean and the barriers by 5% of theirs. In narrower gaps those were 1.3%, 7% and 27%, the last mostly in a few cases. Cross-sections typically moved under twofold, but at worst by over 10⁵ (in Ge). By the later, fuller set of those repeats, about one in nine distances between the minima, and one in seven Huang–Rhys factors, moved by 10% or more. Searching 26 crossings in all coordinates changed their barriers by about 20% of their mean, and lowered 5 by over 0.1 eV. In a small cell, VASP's HSE06 repeated 172 sums of the two relaxation energies to 0.3% of their mean in the wider gaps, and to 0.5% in the narrower. In one more it ended in another electronic state, and was 55% higher. A barrier that rests on an extended curve is rough. Searching 61 defects again, with three times the random moves, found a lower state at 7 of their 183 stable charges (4%).", "definitions": "Q is the mass-weighted distance along the straight line from the higher charge's minimum (x = 0) to the lower's (x = 1). A charge's relaxation energy is its energy at the other's structure above its own minimum. Its phonon energy is from the cell's curvature along Q about that minimum, and its Huang–Rhys factor counts the phonons in its relaxation. A barrier on the curves is the least classical energy at which the two states meet, with the carrier at its band's edge. Tunnelling or a crossing off the line can make a real activation energy far lower, and a repulsive centre's field adds to it. Marcus's is (released − λ)²/4λ, for the mean relaxation energy λ, where the two are within twofold. A capture is inverted if it releases more than the final charge's relaxation energy. Light's energies are vertical ones, between the level and that band's edge. They're given where they lie in the gap and both charges keep the carrier on the defect, and don't show that it glows. A width is at half height, for a Gaussian. It takes one vibration along the line for all those in the cell, and so is narrower than they would give wherever soft and stiff ones both take part. A cross-section is for direct capture by many phonons alone, into one final structure, and is the coefficient over √(3kT/m), with the density-of-states mass. It leaves out capture through excited or hydrogen-like states, other vibrations, Auger capture and light, so a real one can be far larger. The carrier is taken to be in its band, though many oxides trap holes by themselves. A host's atom between the sites, with an empty site beside it, has sometimes just swung aside by about 1 Å, with its bonds whole. A small v is a vacancy.", "notes_with_values_in_HSE06_unless_they_name_another_method": ["Some of these results are doubtful; see the notes after them."], "band_gap_eV": {"HSE06": 3.21, "DD-r²SCAN": 3.69, "HISS": 4.06, "r²SCAN": 2.36}, "level_above_valence_band_eV": {"HSE06": 2.58, "DD-r²SCAN": 2.92, "HISS": 2.75, "r²SCAN": 2.29}, "distance_between_the_minima_u½Å": {"HSE06": 1.77, "DD-r²SCAN": 1.47, "HISS": 1.51, "r²SCAN": 3.36}, "longest_move_of_an_atom_Å": {"HSE06": 0.14, "DD-r²SCAN": 0.1, "HISS": 0.11, "r²SCAN": 0.56}, "part_of_each_relaxation_energy_from_ions_beyond_the_cell_eV": 0.14, "states": [{"charge": 0, "net_spin_μB": 4, "structure_in_HSE06": "One Fe lies on a 4-fold site of Ga, with 5 N at 1.87 to 2.00 Å. One N lies 0.79 Å from a 4-fold site of N, with 1 N at 1.34 Å, 1 Fe at 1.87 Å and 2 Ga at 1.88 to 2.27 Å. Those two atoms are 1.87 Å apart. Of the host's other atoms, these have drawn apart: Ga–N from 1.95 to 2.88 Å.", "relaxation_energy_eV": {"HSE06": 0.47, "DD-r²SCAN": 0.48, "HISS": 0.52, "r²SCAN": 0.51}, "phonon_energy_meV": {"HSE06": 29, "DD-r²SCAN": 36, "HISS": 37, "r²SCAN": 30}, "Huang_Rhys_factor": {"HSE06": 13.0, "DD-r²SCAN": 11.0, "HISS": 12.0, "r²SCAN": 14.0}}, {"charge": -1, "net_spin_μB": 3, "structure_in_HSE06": "One Fe lies on a 4-fold site of Ga, with 5 N at 1.90 to 2.10 Å. One N lies 0.75 Å from a 4-fold site of N, with 1 N at 1.38 Å, 2 Ga at 1.86 to 2.03 Å and 1 Fe at 1.90 Å. Those two atoms are 1.90 Å apart. Of the host's other atoms, these have drawn apart: Ga–N from 1.95 to 2.91 Å.", "relaxation_energy_eV": {"HSE06": 0.5, "DD-r²SCAN": 0.49, "HISS": 0.52, "r²SCAN": 0.73}, "phonon_energy_meV": {"HSE06": 34, "DD-r²SCAN": 38, "HISS": 39, "r²SCAN": 42}, "Huang_Rhys_factor": {"HSE06": 12.0, "DD-r²SCAN": 11.0, "HISS": 11.0, "r²SCAN": 15.0}}], "electron_capture": {"reaction": "Fe_Ga–N_i(0) + e⁻ → Fe_Ga–N_i(-1)", "centre": "neutral", "energy_released_eV": {"HSE06": 0.64, "DD-r²SCAN": 0.77, "HISS": 1.31, "r²SCAN": 0.08}, "barrier_on_the_curves_eV": {"HSE06": 0.01, "DD-r²SCAN": 0.04}, "Marcus's_barrier_eV": {"HSE06": 0.01, "DD-r²SCAN": 0.04, "HISS": 0.3, "r²SCAN": 0.12}, "emitted_light_eV": {"HSE06": 0.14, "DD-r²SCAN": 0.28, "HISS": 0.78}, "its_width_at_0_K_eV": {"HISS": 0.38}, "absorbed_light_that_frees_the_carrier_eV": {"HSE06": 1.1, "DD-r²SCAN": 1.25, "HISS": 1.82, "r²SCAN": 0.59}, "direct_multiphonon_cross_section_at_300_K_cm²": {"HSE06": 2e-16, "DD-r²SCAN": 6.8e-17, "HISS": 3.5e-19}, "its_range_among_the_hybrids_in_decades": 2.8, "in_HSE06": {"coupling_eV_per_u½Å": 0.0071, "coupling_taken_at": "Fe_Ga–N_i(-1)", "Sommerfeld_factor_at_300_K": 1.0, "coefficient_at_300_K_cm³_per_s": 5.2e-09, "cross_section_cm²": {"150 K": 2.7e-16, "450 K": 1.6e-16}, "its_activation_energy_near_300_K_eV": -0.01}}, "hole_capture": {"reaction": "Fe_Ga–N_i(-1) + h⁺ → Fe_Ga–N_i(0)", "centre": "attractive", "energy_released_eV": {"HSE06": 2.58, "DD-r²SCAN": 2.92, "HISS": 2.75, "r²SCAN": 2.29}, "barrier_on_the_curves_eV": {"HSE06": "over 2.5", "DD-r²SCAN": "over 2.5", "HISS": "over 2.5", "r²SCAN": "over 2.5"}, "Marcus's_barrier_eV": {"HSE06": 2.27, "DD-r²SCAN": "over 2.5", "HISS": 2.39, "r²SCAN": 1.12}, "emitted_light_eV": {"HSE06": 2.11, "DD-r²SCAN": 2.44, "HISS": 2.24, "r²SCAN": 1.78}, "its_width_at_0_K_eV": {"HSE06": 0.35, "DD-r²SCAN": 0.37, "HISS": 0.38, "r²SCAN": 0.29}, "absorbed_light_that_frees_the_carrier_eV": {"HSE06": 3.08, "DD-r²SCAN": 3.41, "HISS": 3.28}, "doubts_on_the_cross_section": "In HSE06 the capture releases over three times its relaxation energy, where one vibration gives far too little, and other routes usually take over. An attractive centre often captures much faster through its hydrogen-like states.", "direct_multiphonon_cross_section_at_300_K_cm²": {"HSE06": "under 1e-24", "DD-r²SCAN": "under 1e-24", "HISS": "under 1e-24"}, "in_HSE06": {"coupling_eV_per_u½Å": 0.024, "coupling_taken_at": "Fe_Ga–N_i(0)", "Sommerfeld_factor_at_300_K": 12.0}}, "agreement_between_methods": {"the_level_lies": {"in the gap's upper half": "HSE06, DD-r²SCAN, HISS and r²SCAN"}, "the_lower_barrier_on_the_curves_is": {"the electron's": "HSE06, DD-r²SCAN, HISS and r²SCAN"}, "the_electron's_capture_is": {"inverted": "HSE06, DD-r²SCAN and HISS", "not inverted": "r²SCAN"}, "the_hole's_capture_is": {"inverted": "HSE06, DD-r²SCAN, HISS and r²SCAN"}, "range_of_λ_among_the_hybrids_as_percent_of_its_mean": 8}, "atoms_in_HSE06": {"orbital_that_takes_the_carrier": "By Löwdin's projections at x = 0.5 and one k-point, which can make like atoms differ, it has 90% on Fe1 (mostly d), and 0% on the half of the atoms that is furthest from the defect.", "bonds_and_near_distances_that_change_most_Å_from_0_to_-1": ["Ga2–N1 2.267 → 2.030", "N5–Fe1 1.990 → 2.103", "Fe1–N2 1.998 → 1.905", "N1–N2 1.338 → 1.382", "Ga3–N2 1.905 → 1.862", "Ga2–N2 1.986 → 2.027"], "columns": "atom | place at x = 0, in Å from the defect's middle | move to x = 1, in Å | moments at x = 0 and 1, in μB | Bader charges likewise", "nearest_atoms": ["Fe1 | 0.36 -0.80 0.32 | 0.02 0.01 -0.07 | 3.66 2.96 | 1.56 1.30", "N1 | -0.36 0.80 -0.32 | 0.05 0.04 -0.13 | -0.09 -0.10 | -0.86 -1.00", "N2 | 0.96 0.91 -0.51 | 0.11 -0.07 0.06 | -0.10 -0.10 | -0.93 -1.00", "Ga1 | -1.49 2.06 0.49 | 0.06 -0.03 -0.05 | 0.00 0.00 | 1.68 1.67", "N3 | -1.26 -1.76 -0.27 | -0.04 -0.01 -0.01 | 0.11 0.04 | -1.64 -1.66", "N4 | 2.01 -1.74 -0.27 | 0.05 -0.03 0.00 | 0.09 0.04 | -1.66 -1.66", "N5 | 0.37 -0.76 2.31 | 0.00 -0.01 0.04 | 0.14 0.07 | -1.67 -1.69", "Ga2 | 0.45 1.02 -2.43 | -0.07 -0.01 0.08 | 0.00 0.00 | 1.74 1.75", "Ga3 | 2.17 2.05 0.42 | 0.01 -0.02 0.02 | 0.00 0.00 | 1.68 1.67"]}, "curves_in_HSE06": {"columns": "x | Q in u½Å | the cell's energy in eV above its own minimum, of Fe_Ga–N_i(0) | of Fe_Ga–N_i(-1). Brackets mark a point that the curve leaves out, as one charge's electrons are changing their state there or before it, and a dash one that wasn't obtained.", "points": ["-2.46 | -4.36 | 2.621 | (4.224)", "-1.88 | -3.34 | 1.428 | 2.825", "-1.30 | -2.31 | 0.634 | 1.763", "-0.67 | -1.18 | 0.153 | 0.931", "0.00 | 0.00 | 0.000 | 0.357", "0.25 | 0.44 | 0.020 | 0.209", "0.50 | 0.89 | 0.078 | 0.098", "0.75 | 1.33 | 0.177 | 0.026", "1.00 | 1.77 | 0.322 | 0.000", "1.59 | 2.82 | 0.896 | 0.182", "2.04 | 3.62 | 1.651 | 0.652", "2.45 | 4.35 | 2.701 | 1.452", "2.84 | 5.03 | 4.134 | 2.659"]}, "host_crystal": {"primitive_cell_Å": ["3.1839 0.0000 0.0000", "-1.5920 2.7574 0.0000", "0.0000 0.0000 5.1846"], "supercell_matrix": [[3, -1, 1], [-2, -3, 2], [1, -2, -2]], "nearest_image_Å": 12.6, "means_over_directions_in_r²SCAN": {"optical_permittivity": 5.43, "static_permittivity": 9.95, "mean_longitudinal_optical_phonon_meV": 91}, "masses_of_one_band_and_valley_in_HSE06": {"electron": {"density_of_states": 0.2, "harmonic_mean": 0.2}, "hole": {"density_of_states": 1.4, "harmonic_mean": 0.51}}}, "notes_on_the_results": {"notes_with_values_in_HSE06_unless_they_name_another_method": ["When the lowest Fe_Ga–N_i(0) was given an electron, it relaxed to a state 0.23 eV above the lowest Fe_Ga–N_i(-1).", "In r²SCAN an atom ended over 0.25 Å from its start, so the values are for another structure than HSE06's.", "In r²SCAN the bound on the hole's barrier holds only on this straight line. Two parabolas with the mean relaxation energy would cross at under half that height, so a bent path may be far lower."]}, "run_times": ["HSE06 relaxation and search for lower electronic states in our DFT code, 4 runs (157 atoms): 37 to 63 s each on one H100.", "HSE06 in our DFT code: both charges' relaxations, the points of both curves, and the searches for lower electronic states (157 atoms): 288 s on one H100.", "HSE06 relaxation of the perfect supercell, and band edges in the primitive cell, in our DFT code (156 atoms): 19 s on one H200.", "HSE06 electron–phonon couplings with the band edges in our DFT code (157 atoms): 206 s on one H100.", "DD-r²SCAN in our DFT code: both charges' relaxations, the points of both curves, and the searches for lower electronic states (157 atoms): 368 s on one H100.", "DD-r²SCAN relaxation of the perfect supercell, and band edges in the primitive cell, in our DFT code (156 atoms): 17 s on one H200.", "HISS in our DFT code: both charges' relaxations, the points of both curves, and the searches for lower electronic states (157 atoms): 339 s on one H100.", "HISS relaxation of the perfect supercell, and band edges in the primitive cell, in our DFT code (156 atoms): 28 s on one H200.", "r²SCAN in our DFT code: both charges' relaxations, the points of both curves, and the searches for lower electronic states (157 atoms): 1,579 s on 32 vCPUs (AMD EPYC 9755).", "r²SCAN relaxation of the perfect supercell, and band edges in the primitive cell, in our DFT code (156 atoms): 12 s on one H200."]}